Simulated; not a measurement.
{"formula": "LaB6", "space_group": "Pm-3m", "property": "surface energy and work function", "of": {"face": "(1 0 0)", "termination": "half a plane of La, with B at 0.83 Å beneath it as cut"}, "method": {"name": "r²SCAN on a slab", "program": "dft", "known_error": "In our r²SCAN tests, work functions were 0.2 eV too low on average and up to 0.7 (37 faces of 16 crystals), and five elements' mean surface energies within 21% of measurement; compounds' are untested."}, "notes": ["The surface stress is rough: in our test on one face of a metal, it went from 0.8 to 1.9 N/m with the mesh and the thickness.", "The cut leaves half of one plane on each side, and a face that ends in a whole plane can have very different values. The measurements needn't be of this ending.", "The cut breaks 69.6 La–B (3.05 Å) and 5.8 B–B (1.66 Å) bonds per nm², for the two new faces together.", "The slab is bare and stoichiometric. A learned potential (PET-OMat) chose its cut and starting positions, from which r²SCAN relaxed it. A reconstruction may have been missed, and no other thickness was tried."], "structure": {"cell": {"a": 4.153}, "sites": [["La", "1a", 0, 0, 0], ["B", "6f", 0.2, 0.5, 0.5]], "relaxed_in": "r²SCAN", "starting_structure": "a measured one from the Crystallography Open Database", "slab": {"atoms": 56, "thickness_A": 16.6, "surface_cell": {"a": 4.15, "b": 8.31, "gamma": 90.0}}}, "values": {"surface_energy_J_per_m2": 2.47, "work_function_eV": 3.68, "tensile_surface_stress_averaged_over_directions_N_per_m": 1.0, "outer_atoms_move_out_from_slab_middle_A": {"La": -0.23}}, "measured": ["The measured work function is about 2.66 eV, by thermionic emission (quoted by Zhukova et al., arXiv:1811.00104, 2018).", "The measured work function is 2.57 eV, on the (100) face, at room temperature, by field-emission retarding potential, on a single crystal (Swanson et al., RADC-TR-82-12, 1982).", "The measured work function is 2.65 eV, on the (110) face, of composition LaB₅.₈₆, at room temperature, by field-emission retarding potential, on a single crystal (Swanson et al., RADC-TR-82-12, 1982).", "The measured work function is 2.2 ± 0.1 eV, for the clean (210) face, at room temperature, by ultraviolet spectroscopy, on a single crystal (from a paper on the web site osti.gov).", "A measured value depends on the face, and on how clean and flat the surface was.", "Measured: work function 2.6 eV (single crystal, (100) face).", "Measured: work function 2.68 eV (single crystal, (100) face, 300 K, field-emission retarding potential)."], "ground_state": {"method": "r²SCAN", "program": "dft", "energy_above_hull_meV_per_atom": 0, "magnetic_order": "none"}, "notes_on_the_results": {"notes": ["Another cut of this face gives 2.67 J/m², as the mean of its two sides."]}, "run_times": {"this_property": ["The learned potential PET-OMat, first guess at the structure, which DFT may not use (7 atoms): 9 s on 4 vCPUs (AMD EPYC).", "The learned potential PET-OMat, screening and relaxations of candidate slabs, 3 runs (at most 112 atoms): from 66 s (1 face) to 3.2 min (7 faces) on 16 vCPUs (AMD EPYC), summing to 5.5 min.", "r²SCAN relaxation in a fixed cell, 4 runs (cell with vacuum): from 11 s (35 atoms, 49 k-points, 4 steps) to 28 s (56 atoms, 35 k-points, 5 steps) on 16 vCPUs (AMD EPYC), summing to 69 s.", "r²SCAN single point, 6 runs: from 10 s (35 atoms, 100 k-points, cell with vacuum) to 33 s (56 atoms, 70 k-points, cell with vacuum) on 16 vCPUs (AMD EPYC), summing to 1.7 min.", "r²SCAN single point, 2 runs (7 atoms): 12 s (3,136 k-points) and 25 s (2,800 k-points) on 4 vCPUs (AMD EPYC).", "Together these used 2.3 vCPU-hours.", "These runs were for 4 cuts of its faces together."]}}